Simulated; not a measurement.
{"title": "A matched pair for the selective deposition of TiO₂: Ti(NMe₂)₄, with no inhibitor, on Co(0001) and on SiO₂", "precursor": "Ti(NMe₂)₄ [tetrakis(dimethylamido)titanium]", "series": ["Selective deposition: Ti(NMe₂)₄ [tetrakis(dimethylamido)titanium], with no inhibitor, on two surfaces. The first is each member in turn, and the second is amorphous SiO₂ with 4.1 OH per nm²", "Selective deposition: each precursor, with no inhibitor, on two surfaces. The first is bare Co(0001), and the second is amorphous SiO₂ with 4.1 OH per nm²"], "method": "Plane-wave PAW DFT, on periodic slabs. Learned potentials quenched any glass and proposed the poses and paths, and r²SCAN+rVV10 refined the lowest, so it gives the structures, bond lengths and charges. The other functionals' energies are single points on those structures, with hybrids only where the slab has a gap. A lower pose or path may exist, and only a few sorts of first reaction were searched.", "known_errors": "Such calculations failed our test of whether they predict a measured selectivity. A kinetic rule, which we fixed beforehand, turned their energies into a call of growth on one surface, on the other, or with no selectivity. It was right for 22 of 50 published cases (44%), where always saying “no selectivity” is right for 25. Of the 25 selective cases it got 6 and had 3 backwards, and it called 9 of the other 25 selective. Where all the functionals agreed it was right for 19 of 38. On 24 further cases it got 11, as does that same guess. This tests the slabs, the energies and that rule together, and says nothing of any one energy's accuracy. The simpler comparisons of rates that are given here weren't tested themselves, and neither they nor the methods' agreement should be read as a forecast of whether or where a film grows. Each surface is one small, ideal patch, which is taken to stay as it is. A rate is that of the most reactive site that was found, however scarce, so a face with few such sites can seem as reactive as one with many. Steps, grain boundaries, dirt, later reactions, the precursor's decomposition in the gas and the growth of nuclei are left out, so a ratio of first steps' rates isn't a film's selectivity. This method's transition states missed our check against measurements: r²SCAN+rVV10 put 18 of 19, mostly of small molecules on silicon and metals, lower against the gas than experiments do, and was off by 0.38 eV on average (76% of their mean size, or 3.7 decades in a rate at 250 °C), and rev-vdW-DF2 by 0.30 eV (59%). A second check judged r²SCAN+rVV10's mean errors by pass marks that we fixed beforehand. Its measurements are mostly of small molecules, and its desorptions mostly of weakly bound ones, near 200 K. The 55 free-energy barriers to desorption from metals were 22% off, mostly too high, which passes, but is no better than guessing one value for all (rev-vdW-DF2 was 30% off, mostly too low, and misses). Without Au and Ag r²SCAN+rVV10's error is 32%, which would miss. The 31 on bare oxides and graphite were 18% off, which passes (rev-vdW-DF2 was 29% off, and misses). The 20 prefactors of desorption were 1.5 decades off, mostly too high, which only just passes, but is no better than guessing one value for all. The 16 free-energy barriers to a first reaction on metals were 26% off, mostly too low, which misses (rev-vdW-DF2 was 26% off, mostly too low, and misses). The 14 free-energy barriers to a layer's decomposition on metals were 51% off, mostly too high, which misses, and is no better than guessing one value for all (rev-vdW-DF2 was 50% off, and misses). The worst was four times too high, in a perfect layer that left its fragments no free site, and 3 more layers gave no value. The 10 chances that a precursor reacts at a collision were 4.2 decades off, too high in 8, which misses, and is no better than guessing one value for all (rev-vdW-DF2 was 4.0 decades off, too high in 8, and misses). About half of those references are our estimates from the dose that saturates a face, whereas the calculation is for its best site. The 12 chances that H₂ or CH₄ reacts at a collision with a metal were 1.6 decades off, too high in 12, which passes (rev-vdW-DF2 was 1.0 decades off, too high in 10, and passes). The 43 full layers' densities were 27% off, which misses. On metals the outcome was right for 42 of 43 molecules that react on heating, and 18 of 27 that leave whole, which misses. Another 5 of its slowest cases hadn't ended. No rate was checked for a precursor of Mo, Ru or Hf, on a native oxide, or for any precursor on a layer. The SiO₂ slab isn't in its lowest form. The values here count from the slab as it was prepared, unless they say otherwise.", "definitions": "Energies are electronic ones, in eV, with no zero-point term. A binding energy, a top and a reaction energy count from the surface and the molecule apart, and are negative where they lie lower. A reaction's top is its highest saddle, or what stands in for one, and its products may lie higher still. Its barrier is that top above the whole molecule's bound state, as it's given. No barrier was searched between that state and the gas or a path's start, so the desorption barrier is taken as the binding's size. A reaction's values are those of the site where its path was followed, and its product may lie lower at another. A table of the fastest reaction's rates takes each method's own fastest at each temperature. A star marks what is bound to the surface, and ·H a molecule or ligand that has taken up a hydrogen.", "rates": {"about": "Rates are by transition-state theory, from each named method's energies on r²SCAN+rVV10's structures, with a value for each temperature. The spread is the range of the methods' logarithms. rev-vdW-DF2 and optB88-vdW are close kin, so their agreement shows little. Gases are ideal, with their translation, rigid rotation, symmetry number and spin. Calculated vibrations are r²SCAN+rVV10's harmonic ones, of the whole molecule and of the surface's light atoms that it engages. A small imaginary one counts as real, and any under 50 cm⁻¹ is raised to that. Estimated vibrations come from a rule of ours, which turns a gas's rigid motions into soft vibrations and is fitted to calculated ones, so their prefactors are only typical ones. On 919 calculated states, most of them outside that fit, it misses the free energy's thermal part by 12% on average (about 13-fold in a rate at 280 °C), and by far more with bulky ligands, so it's shifted to match a like calculated state where there is one. Every site is taken to cover 0.2 nm², to match the calculated one, to ignore its neighbours and to trap each molecule that strikes it while it's empty. Desorption follows from that by detailed balance. “At once” marks a constant over kT/h, about 10¹³ s⁻¹, where this theory fails and no spread is given. A reaction's rate is how fast an unreacted site is converted for good, if that were its only reaction. A product can fall back until its by-product leaves, or until a further step uses it up, which is assumed to take a second. Only the time that a site spends unreacted is counted, so a rate can exceed that step's. An H atom that splits off an arriving molecule on a metal is assumed not to return. The rate includes the wait for a molecule, so it can't exceed the collisions, and methods that all reach that limit may still differ on the barrier. Tunnelling, other conformers and a weakly bound molecule's free gliding are left out, so the spread isn't the whole error. These are single steps on an ideal face, and not rates of growth.", "celsius": [150, 250, 350], "pressures_Pa": {"precursor": 10}}, "surfaces": {"Co(0001)": {"is": "bare Co(0001)", "work_function_eV": {"r²SCAN+rVV10": 5.11}}, "SiO₂": {"is": "amorphous SiO₂ with 4.1 OH per nm²", "note": "This is one patch of 1.5 nm² of one glass, whose sites differ from each other and from other patches'. It has strained small rings, and hollows about 5 Å deep.", "slab's_band_edges_from_the_vacuum_eV": {"r²SCAN+rVV10": {"highest_filled": -8.15, "lowest_empty": -1.93}, "HSE06-D3(BJ)": {"highest_filled": -9.09, "lowest_empty": -1.75}}}}, "precursor_on_the_clean_surfaces": {"Co(0001)": {"cell": "0.84 nm², 64 atoms before the gas, 3×3 k-points and 510 eV", "doubts": ["Some of these results are doubtful; see the notes after them."], "whole_molecule": {"held_by": "3 bonds between its Ti and the face's Co and 3 bonds between its N and the face's Co", "shortest_distances_Å": {"its Ti to the face's Co": 2.73, "its N to the face's Co": 2.09}, "its_most_stretched_bond": "Ti–N, by 5%", "bader_charge_of_the_bound_molecule_e": -0.21, "binding_energy_eV": {"r²SCAN+rVV10": -2.25, "rev-vdW-DF2": -1.79, "optB88-vdW": -1.93, "spread": "0.46 eV (20%)"}, "vibrations": "calculated", "desorption": {"log10_rate_constant_per_second": {"r²SCAN+rVV10": [-3.3, 1.6, 5.0], "rev-vdW-DF2": [2.1, 6.0, 8.6], "optB88-vdW": [0.5, 4.7, 7.5], "spread": [5.4, 4.4, 3.6]}}}, "fastest_reaction_by_r²SCAN+rVV10_at_250_C": {"equation": "Ti(NMe₂)₄ → C₈H₂₃N₄Ti* + H*, by C–H scission", "doubts": ["Some of these results are doubtful; see the notes after them."], "sort": "scission of one of its C–H bonds", "lengths_at_its_top_Å": {"C–H, parting": 1.54}, "bader_charge_of_the_gas's_atoms_at_its_end_e": -0.85, "barrier_eV": {"r²SCAN+rVV10": 0.6, "rev-vdW-DF2": 0.47, "optB88-vdW": 0.58, "spread": "0.13 eV (22%)"}, "top_eV": {"r²SCAN+rVV10": -1.65, "rev-vdW-DF2": -1.32, "optB88-vdW": -1.36, "spread": "0.33 eV (20%)"}, "reaction_energy_eV": {"r²SCAN+rVV10": -2.56, "rev-vdW-DF2": -1.98, "optB88-vdW": -1.99, "spread": "0.58 eV (23%)"}, "vibrations": "calculated and estimated", "notes_on_the_results": {"doubts": ["By r²SCAN+rVV10 at 250 °C its H could return within a second, so its rate holds only if that H is carried off.", "On its path the molecule comes near its periodic image, so the values include that contact."]}}, "other_reactions": [{"equation": "Ti(NMe₂)₄ → Ti(NMe₂)₃* + NMe₂*", "doubts": ["Some of these results are doubtful; see the notes after them."], "r²SCAN+rVV10": {"top_eV": -1.7, "reaction_energy_eV": -2.21}, "notes_on_the_results": {"doubts": ["At 250 °C its product mostly falls back.", "Its saddle is very loose, or another motion's.", "On its path the molecule comes near its periodic image, so the values include that contact."]}}], "notes_on_the_results": {"doubts": ["The bound molecule comes within 2.2 Å of its periodic image, so its energy includes that contact."]}}, "SiO₂": {"cell": "1.45 nm², 101 atoms before the gas, 1×1 k-points and 540 eV", "whole_molecule": {"held_by": "2 hydrogen bonds between its N and the face's H", "shortest_distances_Å": {"its N to the face's H": 1.61}, "bader_charge_of_the_bound_molecule_e": 0.18, "binding_energy_eV": {"r²SCAN+rVV10": -1.29, "rev-vdW-DF2": -1.15, "optB88-vdW": -1.47, "HSE06-D3(BJ)": -1.28, "ωB97M-V": -1.2, "spread": "0.32 eV (25%)"}, "vibrations": "calculated", "desorption": {"log10_rate_constant_per_second": {"r²SCAN+rVV10": [5.9, 8.7, 10.6], "rev-vdW-DF2": [7.6, 10.0, 11.7], "optB88-vdW": [3.8, 7.0, 9.1], "HSE06-D3(BJ)": [6.0, 8.8, 10.6], "ωB97M-V": [7.1, 9.6, 11.3], "spread": [3.8, 3.0, 2.6]}}}, "fastest_reaction_by_r²SCAN+rVV10_at_250_C": {"equation": "O–H* + Ti(NMe₂)₄ → O–Ti(NMe₂)₃* + HNMe₂", "doubts": ["Some of these results are doubtful; see the notes after them."], "sort": "exchange of its NMe₂ with the face's O–H", "lengths_at_its_top_Å": {"O–H, parting": 1.6, "H–N, forming": 1.05, "Ti–O, forming": 2.54}, "barrier_eV": "Its top lies below the bound state that is given.", "top_eV": {"r²SCAN+rVV10": -1.36, "rev-vdW-DF2": -1.2, "optB88-vdW": -1.65, "HSE06-D3(BJ)": -1.33, "ωB97M-V": -1.34, "spread": "0.45 eV (33%)"}, "reaction_energy_with_the_by_product_in_the_gas_eV": {"r²SCAN+rVV10": -1.5, "rev-vdW-DF2": -1.35, "optB88-vdW": -1.66, "HSE06-D3(BJ)": -1.55, "ωB97M-V": -1.51, "spread": "0.31 eV (21%)"}, "desorption_barrier_of_the_by_product_eV": {"r²SCAN+rVV10": 0.34, "rev-vdW-DF2": 0.29, "optB88-vdW": 0.35, "HSE06-D3(BJ)": 0.24, "ωB97M-V": 0.24, "spread": "0.11 eV (32%)"}, "vibrations": "calculated and estimated", "notes_on_the_results": {"doubts": ["Its top has no imaginary vibration among the atoms that were moved, so it's very flat, or needs more of the face to move.", "One of its bonds parts where no saddle was located, so its saddle is that of another stage.", "Its saddle is very loose, or another motion's."]}}}}, "comparison": {"about": "These are calculated steps on ideal slabs, and no forecast of whether or where a film grows, even where the methods agree. A rule that we built on such steps called 22 of 50 published cases of selective deposition rightly (44%), where always saying “no selectivity” gets 25. What follows comes from the same states as the rates above. The precursor's uptake is how often an empty site gains it for at least a second. Where the bound molecule stays that long, every collision is assumed to count, less any that a calculated saddle before that state turns back. Otherwise it's the collisions times the chance of its likeliest reaction that leaves its central atom there. It has a range where a product can fall back or carry that atom off, or where the whole molecule, if it ignored its neighbours, would fill most sites but leaves within a second, as the further step that uses that state up takes a second or no time. Where r²SCAN+rVV10 has a by-product leave within that second, its calculated exit is the further step, and gives no range.", "log10_of_the_precursor's_uptake_on_Co(0001)_over_that_on_SiO₂": {"r²SCAN+rVV10": [0.0, 0.0, 0.6], "rev-vdW-DF2": [0.0, 0.4, 1.8], "optB88-vdW": [0.0, 0.0, 0.0], "spread": [0.0, 0.4, 1.8]}, "at_250_C": "By r²SCAN+rVV10, on Co(0001) the precursor is taken up by reacting (Ti(NMe₂)₄ → C₈H₂₃N₄Ti* + H*, by C–H scission), at about 10^4 s⁻¹. On Co(0001) that holds only if the H that it loses doesn't return. On SiO₂ the precursor is taken up by reacting (O–H* + Ti(NMe₂)₄ → O–Ti(NMe₂)₃* + HNMe₂), at about 10^4 s⁻¹. On SiO₂ part of that reaction's way has no calculated top, so the rate may be too high. Its calculated uptake is within tenfold on the two by all 3 methods. It's over 1 s⁻¹ on both by all 3 methods."}, "run_times": {"about": "Measured hours of all the calculations that this pair draws on, most of which other records share. A card is a GPU.", "programs": ["dft", "dft", "PET-MAD-S 1.6.0", "PET-OMat-S 1.0.0", "simple-dftd3 1.7"], "r²SCAN+rVV10": {"core_hours": 864.36}, "rev-vdW-DF2": {"core_hours": 11.91}, "optB88-vdW": {"core_hours": 23.8}, "HSE06-D3(BJ)": {"core_hours": 1.98, "card_hours": 0.03}, "ωB97M-V": {"core_hours": 4.66, "card_hours": 0.06}, "searches, and other runs": {"core_hours": 101.55, "card_hours": 0.06}}}